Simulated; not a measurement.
{"formula": "Y3S4", "space_group": "Cmmm", "property": "orbital make-up of the electronic states", "method": {"name": "r²SCAN, with Löwdin's projections of the states", "program": "our DFT code", "known_error": "In our tests on 61 crystals, our DFT code and VASP agreed within 0.05 eV on a centre and 1 point on a share nine times in ten, but another choice of orbitals often changes a share by 10 to 60% of itself, and typically moves a centre by 0.1 eV, or by 0.3 for an early metal's d and 0.7 for a metal's p."}, "notes": ["Our DFT code projects the states on free atoms' orbitals, made orthogonal by Löwdin's method, and our own script averages over energy, so counts and shares are approximate.", "A shell's centre is the mean energy of the middle 80% of its filled states, over all its element's atoms, and its marks are the means around their 10% and 90% points. Its count includes its share of the bonds, so a formally empty shell has one too.", "Energies are from the Fermi level, and states are counted down to −17 eV. A shell may have gaps between its marks, so its centre is a mean and needn't be a level. Weight in a distant band can pull a mark far out, and the centre too.", "Densities of states are of both spins, and are converged to about 5%, except beside narrow peaks and in dips. Those at the Fermi level are averaged over about 0.1 eV, so beside a steep edge they take in its tail.", "The rest of the states lies in shells that aren't named, such as most elements' outer s, or in no orbital, as between the atoms. Most metals' empty p shells aren't projected on, so their neighbours' counts and shares take in part of that weight.", "The d shell of Y is wide enough to take in part of the neighbours' states, so its weight in the filled states and at the Fermi level can be too high."], "caution": "The crystal's structure or ground state is in some doubt; see the notes after the results.", "structure": {"cell": {"a": 7.84, "b": 10.912, "c": 3.934}, "sites": [["Y", "2a", 0, 0, 0], ["Y", "4f", 0.25, 0.25, 0.5], ["S", "4h", 0.241, 0, 0.5], ["S", "4i", 0, 0.2521, 0]], "relaxed_in": "r²SCAN", "starting_structure": "a calculated one from the Alexandria database"}, "values": {"filled_shells": {"Y 4d": {"electrons_per_atom": 1.9, "centre_eV": null, "lower_mark_eV": null, "upper_mark_eV": -0.9}, "S 3p": {"electrons_per_atom": 4.7, "centre_eV": -4.37, "lower_mark_eV": -5.6, "upper_mark_eV": -3.1}}, "states_at_the_fermi_level_per_eV_per_atom": 0.23, "mean_states_per_eV_per_atom_in_ranges_from_the_fermi_level": {"−1.5 to 0 eV": 0.095, "−0.3 to 0 eV": 0.21, "0 to 0.3 eV": 0.29, "0 to 1.5 eV": 0.4}, "shares_at_the_fermi_level_percent": {"Y 4d": 84, "S 3p": 10, "the rest": 6}, "states_at_the_fermi_level_per_eV_per_atom_of_its_element": {"Y 4d": 0.45, "S 3p": 0.042}}, "ground_state": {"method": "r²SCAN", "program": "our DFT code", "energy_above_hull_meV_per_atom": 10, "magnetic_order": "none"}, "notes_on_the_results": {"notes": ["Part of Y 4d lies far down, among the s bands, which pull its lower mark down to −12.6 eV, and can pull its centre too, which comes out at −4.91 eV, so neither is given as a value.", "Within 1.5 eV of the Fermi level the density of states, per eV and atom and averaged over about 0.1 eV, is highest (0.55) at the upper end of that range. Unaveraged, it is under 0.002, as in a gap or a very light band, from about −2.41 to −1.21 eV.", "The remaining notes are on the crystal's structure and ground state.", "Another structure of this formula, one built by analogy with a form of Y₃Se₂S₂, in space group C2/m, lies 10 meV per atom below the crystal."]}, "run_times": {"this_property": ["Our DFT code, r²SCAN single point with density of states (7 atoms, 324 k-points, 2,057-point k-mesh for the density of states): 14 s on 16 vCPUs (AMD EPYC)."]}}